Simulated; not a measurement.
{"formula": "Y2InNpO8", "space_group": "Cmmm", "property": "relaxed structure and formation energy", "method": {"name": "r²SCAN", "program": "dft", "known_error": "On compounds of Pa to Cm in our tests, with or without rVV10, it missed over 50 measured formation enthalpies by 0.07 to 0.08 eV per atom and 147 volumes by 2.2% on average."}, "notes": ["A learned potential took the relaxation's first steps, and DFT finished it. No distortion of lower symmetry was looked for, except any that an order of spins or orbitals brings, so the crystal may be unstable against one.", "The values with spin–orbit coupling rest on a further run, with no atom moved. All the others leave it out. With Pa to Cm we haven't tested the coupling's effect on the formation energy against measurement, and it can differ much between functionals and between programs.", "The hull is built from a list of measured and predicted phases of these elements, in the same method. Most of those were relaxed by a learned potential and then loosely by DFT, which in a few left the potential's cell as it was.", "In our tests the cohesive energies of 22 transition metals missed by 0.4 eV per atom on average, and a compound carries its elements' errors in proportion.", "In our tests the cohesive energies of Th to Cm missed by up to 1 eV per atom.", "A label such as O1 counts that element's sites, in the structure's order.", "Our list of phases has no other structure of this formula, so none was compared.", "Neptunium has no stable isotope, so this crystal is radioactive.", "Where empty 5f levels set the gap, that in r²SCAN can be far narrower than a hybrid functional's, and we haven't tested it against measurement.", "With spin–orbit coupling a gap in r²SCAN is usually too narrow, so it needn't be nearer the real one than the gap without."], "structure": {"cell": {"a": 6.875, "b": 7.202, "c": 6.939}, "sites": [["Y", "4k", 0, 0, 0.2411], ["In", "2b", 0.5, 0, 0], ["Np", "2c", 0.5, 0, 0.5], ["O", "4g", 0.2053, 0, 0], ["O", "4h", 0.2101, 0, 0.5], ["O", "8n", 0, 0.3162, 0.2778]], "relaxed_in": "r²SCAN", "before_relaxation": {"source": "a calculated one from the Alexandria database", "space_group": "Cmmm", "cell": {"a": 6.946, "b": 7.291, "c": 6.994}, "sites": [["Y", "4k", 0, 0, 0.2418], ["In", "2b", 0.5, 0, 0], ["Np", "2c", 0.5, 0, 0.5], ["O", "4g", 0.205, 0, 0], ["O", "4h", 0.2101, 0, 0.5], ["O", "8n", 0, 0.3157, 0.2794]]}}, "values": {"formation_energy_eV_per_atom": -2.958, "energy_above_hull_meV_per_atom": 93, "cohesive_energy_eV_per_atom": 6.1, "band_gap_eV": 1.18, "gap_is_direct": false, "least_direct_gap_eV": 1.24, "density_g_per_cm3": 6.36, "volume_Å3_per_atom": 14.31, "magnetic_order": "none", "formation_energy_with_spin_orbit_eV_per_atom": -2.992, "band_gap_with_spin_orbit_eV": 0.92, "least_direct_gap_with_spin_orbit_eV": 0.94, "dimensions_of_bonding": 3, "is_polar": false, "nearest_neighbours_Å": {"Np–O": 1.99, "In–O": 2.03, "Y–O": 2.19}, "neighbours": {"Y": "6 O (2 at 2.19, 2 at 2.29 and 2 at 2.30 Å) [YO₆ octahedron, angles 78 to 101°]", "In": "6 O (2 at 2.03 and 4 at 2.34 Å, the nearest two 180° apart)", "Np": "6 O (2 at 1.99 and 4 at 2.03 Å) [NpO₆ octahedron, angles 81 to 99°]", "O1": "1 In at 2.03 Å and 2 Y at 2.19 Å", "O2": "1 Np at 1.99 Å and 2 Y at 2.30 Å", "O3": "1 Np at 2.03 Å, 1 Y at 2.29 Å and 1 In at 2.34 Å"}, "shortest_distances_of_other_pairs_Å": {"Y–Y": 3.35, "In–Np": 3.47, "Y–In": 3.82, "Y–Np": 3.88}, "lowest_mixture_of_other_formulas": [{"formula": "Y2NpO6", "space_group": "P4_2/mnm", "share_of_atoms": 0.75, "formation_energy_eV_per_atom": -3.552, "structure_is_from": "Alexandria"}, {"formula": "In2O3", "space_group": "Ia-3", "share_of_atoms": 0.208, "formation_energy_eV_per_atom": -1.851, "structure_is_from": "the Materials Project"}, {"formula": "O2", "space_group": "C2/m", "share_of_atoms": 0.042, "formation_energy_eV_per_atom": -0.028, "structure_is_from": "the Materials Project"}], "energy_above_that_mixture_meV_per_atom": 93}, "notes_on_the_results": {"notes": ["Through its 6 O, Y shares edges with 2 Y, and corners with 4 In and 4 Np. Through its 6 O, In shares edges with 2 Np, and corners with 8 Y. Through its 6 O, Np shares edges with 2 In, and corners with 8 Y.", "The formation energy is relative to hcp Y (ferromagnetic in r²SCAN, unlike the real metal; the moments lower that metal by about 40 meV per Y atom), tetragonal In, α-Np and O₂ molecules.", "No moments survive from a start with parallel spins.", "The band gap is indirect, from the zone-boundary point k = (0, 0, 0.5) to the zone-boundary point k = (0, 1, 0.5). The least direct gap lies at the zone-boundary point k = (0, 0, 0.5). Here k is in the reciprocal axes of the conventional cell."]}, "run_times": {"relaxation_and_ground_state": ["The learned potential PET-OMat, first guess at the structure, which DFT may not use (12 atoms): 11 s on 4 vCPUs (Intel Xeon).", "r²SCAN single point, 3 runs (12 atoms): from 10 s (32 k-points) to 41 s (72 k-points, spin-polarised) on 4 vCPUs (Intel Xeon), summing to 78 s.", "r²SCAN single point (12 atoms, 72 k-points, spin-polarised): 27 s on 16 vCPUs (Intel Xeon).", "r²SCAN relaxation (12 atoms, 72 k-points, 7 steps): 67 s on 4 vCPUs (Intel Xeon).", "r²SCAN single point with band energies, 3 runs (12 atoms, 72 k-points): from 15 s (bands at 12 k-points) to 24 s (bands at 81 k-points) on 4 vCPUs (Intel Xeon), summing to 55 s.", "r²SCAN+SOC single point with band energies (12 atoms, 32 k-points, bands at 10 k-points): 91 s on 4 vCPUs (Intel Xeon).", "r²SCAN+SOC single point with band energies (12 atoms, 32 k-points, with a search for the band edges over many further k-points): 2.7 min on 16 vCPUs (Intel Xeon).", "Together these used 70 vCPU-minutes."]}}